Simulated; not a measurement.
{"material": "amorphous Si₀.₈Sr₀.₂O₁.₈ on GaN", "family": "amorphous insulators on GaN and silicon carbide", "design": {"channel": "GaN", "host": "Si", "guest": "Sr", "share": 0.2, "nitrogen": 0}, "what": "one periodic stack of amorphous Si₀.₈Sr₀.₂O₁.₈ and GaN(0001), with two interfaces", "formula": "Ga120Sr8H18N120O81Si32", "method": "Quenched from the melt with the learned potential PET-MAD, and partly relaxed in r²SCAN with the channel's inner planes held. The barriers use this stack's line-up, HSE06 edges for the channel, and dielectric-dependent PBE0 edges for the vibrating glass. The channel is two mirrored halves, whose backs are capped with hydrogen and face each other across a gap.", "check_against_measurements": {"summary": "Barriers for holes were compared with 18 photoemission values from three groups, mostly of simple oxides on GaN. A change of insulator within one group's values was 0.63 eV off, against 1.03 eV for predicting no change, but among the metal oxides alone it was hardly better than predicting no change. Barriers for electrons failed the same check (1.6 eV off, no better than no change), and oxynitrides, the interface's own dipole and the other properties are unchecked.", "properties": {"barrier for holes": {"bar": "missed, with an error in a change of 0.63 eV, where 0.5 was allowed and predicting no change gives 1.03", "least_change_taken_as_resolved": "0.65 eV"}}, "failed": {"barrier for electrons": "an error in a change of 1.63 eV, against a bar of 0.50 and 1.60 for predicting no change"}}, "known_limit": "Against 12 measured cases on GaN and SiC, ten of this method's conduction edges were within about 0.8 eV, as often high as low. MgO's was about 3 eV too low, and that of an oxide of Al and Ti 1.5 eV too high. So a change in the barrier for electrons between insulators was no better than predicting none.", "caveats": ["By our own rule, a cell is partly crystallised if its cations' strongest Bragg peak is over half a perfect crystal's. Glassy ones have 0.15 to 0.4 of it, and some lie between.", "The hybrid's gaps of these glasses can miss those of real films by about 2 eV either way. Silica's is 9.9 eV against a measured 8.9 (Afanas'ev and Stesmans, 2000), and MgO's barriers on GaN are 2.3 eV for holes and 0.1 for electrons, against a measured 1.2 and 2.8 (Supardan and colleagues, 2019)."], "against_photoemission": "This very pair wasn't compared. In the check's SiO₂ on GaN, the barrier for holes is within 0.1 eV of the median of 2 series of measurements (whose values span 1.2 eV). This design may miss by another amount.", "quench_ps": 13.8, "partly_crystallised": false, "strongest_bragg_peak_of_the_cations": 0.225, "barriers_ev": {"electrons": 2.741, "holes": 2.299}, "r2scan_gap_at_one_k_point_ev": 2.277, "largest_force_left_ev_angstrom": 0.101, "structure_from_learned_potential": {"lattice_angstrom": [[9.567, 5.524, 0.0], [-9.567, 5.524, 0.0], [0.0, 0.0, 46.591]], "sites_fractional": [["Ga", 0.9872, 0.4845, 0.6007], ["Ga", 0.169, 0.8339, 0.6029], ["Ga", 0.0001, 0.0154, 0.6027], ["Ga", 0.1732, 0.3376, 0.6], ["Ga", 0.3325, 0.6695, 0.6036], ["Ga", 0.3338, 0.1645, 0.5991], ["Ga", 0.5023, 0.4994, 0.6002], ["Ga", 0.6693, 0.8304, 0.6055], ["Ga", 0.5178, 0.0053, 0.6011], ["Ga", 0.6637, 0.3343, 0.6029], ["Ga", 0.8451, 0.6677, 0.6017], ["Ga", 0.8283, 0.1657, 0.6041], ["N", 0.1593, 0.659, 0.5898], ["N", 0.3422, 0.999, 0.5887], ["N", 0.1686, 0.1681, 0.5871], ["N", 0.3399, 0.5081, 0.5887], ["N", 0.504, 0.8318, 0.5895], ["N", 0.4998, 0.3347, 0.5869], ["N", 0.6733, 0.6658, 0.5893], ["N", 0.828, 0.9964, 0.5887], ["N", 0.6695, 0.1753, 0.5872], ["N", 0.8287, 0.4964, 0.5871], ["N", 0.0059, 0.8452, 0.5902], ["N", 0.0018, 0.3261, 0.5869], ["Ga", 0.1655, 0.6652, 0.5472], ["Ga", 0.3349, 0.9996, 0.5465], ["Ga", 0.1661, 0.1663, 0.5458], ["Ga", 0.3342, 0.5014, 0.5464], ["Ga", 0.5013, 0.8331, 0.547], ["Ga", 0.501, 0.3339, 0.5457], ["Ga", 0.6681, 0.6673, 0.5469], ["Ga", 0.8321, 0.9994, 0.5471], ["Ga", 0.6676, 0.1684, 0.5461], ["Ga", 0.8321, 0.4989, 0.546], ["Ga", 0.0011, 0.8359, 0.5472], ["Ga", 0.9994, 0.3316, 0.546], ["N", 0.0, 0.5, 0.5327], ["N", 0.1667, 0.8333, 0.5327], ["N", 0.0, 0.0, 0.5327], ["N", 0.1667, 0.3333, 0.5327], ["N", 0.3333, 0.6667, 0.5327], ["N", 0.3333, 0.1667, 0.5327], ["N", 0.5, 0.5, 0.5327], ["N", 0.6667, 0.8333, 0.5327], ["N", 0.5, 0.0, 0.5327], ["N", 0.6667, 0.3333, 0.5327], ["N", 0.8333, 0.6667, 0.5327], ["N", 0.8333, 0.1667, 0.5327], ["Ga", 0.0, 0.5, 0.4907], ["Ga", 0.1667, 0.8333, 0.4907], ["Ga", 0.0, 0.0, 0.4907], ["Ga", 0.1667, 0.3333, 0.4907], ["Ga", 0.3333, 0.6667, 0.4907], ["Ga", 0.3333, 0.1667, 0.4907], ["Ga", 0.5, 0.5, 0.4907], ["Ga", 0.6667, 0.8333, 0.4907], ["Ga", 0.5, 0.0, 0.4907], ["Ga", 0.6667, 0.3333, 0.4907], ["Ga", 0.8333, 0.6667, 0.4907], ["Ga", 0.8333, 0.1667, 0.4907], ["N", 0.1667, 0.6667, 0.477], ["N", 0.3333, 1.0, 0.477], ["N", 0.1667, 0.1667, 0.477], ["N", 0.3333, 0.5, 0.477], ["N", 0.5, 0.8333, 0.477], ["N", 0.5, 0.3333, 0.477], ["N", 0.6667, 0.6667, 0.477], ["N", 0.8333, 1.0, 0.477], ["N", 0.6667, 0.1667, 0.477], ["N", 0.8333, 0.5, 0.477], ["N", 0.0, 0.8333, 0.477], ["N", 1.0, 0.3333, 0.477], ["Ga", 0.1667, 0.6667, 0.435], ["Ga", 0.3333, 1.0, 0.435], ["Ga", 0.1667, 0.1667, 0.435], ["Ga", 0.3333, 0.5, 0.435], ["Ga", 0.5, 0.8333, 0.435], ["Ga", 0.5, 0.3333, 0.435], ["Ga", 0.6667, 0.6667, 0.435], ["Ga", 0.8333, 1.0, 0.435], ["Ga", 0.6667, 0.1667, 0.435], ["Ga", 0.8333, 0.5, 0.435], ["Ga", 0.0, 0.8333, 0.435], ["Ga", 1.0, 0.3333, 0.435], ["N", 0.0, 0.5, 0.4212], ["N", 0.1667, 0.8333, 0.4212], ["N", 0.0, 0.0, 0.4212], ["N", 0.1667, 0.3333, 0.4212], ["N", 0.3333, 0.6667, 0.4212], ["N", 0.3333, 0.1667, 0.4212], ["N", 0.5, 0.5, 0.4212], ["N", 0.6667, 0.8333, 0.4212], ["N", 0.5, 0.0, 0.4212], ["N", 0.6667, 0.3333, 0.4212], ["N", 0.8333, 0.6667, 0.4212], ["N", 0.8333, 0.1667, 0.4212], ["Ga", 0.0, 0.5, 0.3792], ["Ga", 0.1667, 0.8333, 0.3792], ["Ga", 0.0, 0.0, 0.3792], ["Ga", 0.1667, 0.3333, 0.3792], ["Ga", 0.3333, 0.6667, 0.3792], ["Ga", 0.3333, 0.1667, 0.3792], ["Ga", 0.5, 0.5, 0.3792], ["Ga", 0.6667, 0.8333, 0.3792], ["Ga", 0.5, 0.0, 0.3792], ["Ga", 0.6667, 0.3333, 0.3792], ["Ga", 0.8333, 0.6667, 0.3792], ["Ga", 0.8333, 0.1667, 0.3792], ["N", 0.1667, 0.6667, 0.3655], ["N", 0.3333, 1.0, 0.3655], ["N", 0.1667, 0.1667, 0.3655], ["N", 0.3333, 0.5, 0.3655], ["N", 0.5, 0.8333, 0.3655], ["N", 0.5, 0.3333, 0.3655], ["N", 0.6667, 0.6667, 0.3655], ["N", 0.8333, 1.0, 0.3655], ["N", 0.6667, 0.1667, 0.3655], ["N", 0.8333, 0.5, 0.3655], ["N", 0.0, 0.8333, 0.3655], ["N", 1.0, 0.3333, 0.3655], ["H", 0.3333, 1.0, 0.3436], ["H", 0.1667, 0.1667, 0.3436], ["H", 0.3333, 0.5, 0.3436], ["H", 0.5, 0.8333, 0.3436], ["H", 0.6667, 0.6667, 0.3436], ["H", 0.6667, 0.1667, 0.3436], ["H", 0.8333, 0.5, 0.3436], ["H", 0.0, 0.8333, 0.3436], ["H", 1.0, 0.3333, 0.3436], ["Ga", 0.0015, 0.4976, 0.9991], ["Ga", 0.1689, 0.8329, 0.9998], ["Ga", 0.0013, 0.002, 0.9988], ["Ga", 0.1746, 0.3358, 0.0014], ["Ga", 0.3353, 0.6656, 0.9996], ["Ga", 0.3358, 0.1655, 0.9993], ["Ga", 0.5062, 0.5004, 0.0014], ["Ga", 0.6647, 0.8309, 1.0], ["Ga", 0.5017, 0.997, 0.0007], ["Ga", 0.6705, 0.3296, 0.9999], ["Ga", 0.8344, 0.6654, 0.9995], ["Ga", 0.8364, 0.1627, 0.0021], ["N", 0.1652, 0.6635, 0.0133], ["N", 0.3345, 0.0008, 0.0139], ["N", 0.1688, 0.1654, 0.0138], ["N", 0.3393, 0.5038, 0.0147], ["N", 0.4994, 0.8299, 0.0147], ["N", 0.5043, 0.3294, 0.0139], ["N", 0.6705, 0.6674, 0.0139], ["N", 0.8342, 0.9965, 0.0139], ["N", 0.669, 0.1621, 0.0143], ["N", 0.8361, 0.4993, 0.0133], ["N", 0.0022, 0.8349, 0.0123], ["N", 0.0043, 0.3324, 0.0138], ["Ga", 0.1665, 0.6661, 0.0553], ["Ga", 0.3335, 0.0005, 0.0555], ["Ga", 0.167, 0.1661, 0.0555], ["Ga", 0.3345, 0.5014, 0.056], ["Ga", 0.4998, 0.8326, 0.0558], ["Ga", 0.5005, 0.3322, 0.0556], ["Ga", 0.6674, 0.667, 0.0556], ["Ga", 0.8335, 0.9991, 0.0557], ["Ga", 0.6664, 0.1658, 0.0559], ["Ga", 0.8338, 0.5, 0.0553], ["Ga", 0.0005, 0.8338, 0.0549], ["Ga", 0.001, 0.3338, 0.0558], ["N", 0.0, 0.5, 0.0695], ["N", 0.1667, 0.8333, 0.0695], ["N", 0.0, 0.0, 0.0695], ["N", 0.1667, 0.3333, 0.0695], ["N", 0.3333, 0.6667, 0.0695], ["N", 0.3333, 0.1667, 0.0695], ["N", 0.5, 0.5, 0.0695], ["N", 0.6667, 0.8333, 0.0695], ["N", 0.5, 0.0, 0.0695], ["N", 0.6667, 0.3333, 0.0695], ["N", 0.8333, 0.6667, 0.0695], ["N", 0.8333, 0.1667, 0.0695], ["Ga", 0.0, 0.5, 0.1115], ["Ga", 0.1667, 0.8333, 0.1115], ["Ga", 0.0, 0.0, 0.1115], ["Ga", 0.1667, 0.3333, 0.1115], ["Ga", 0.3333, 0.6667, 0.1115], ["Ga", 0.3333, 0.1667, 0.1115], ["Ga", 0.5, 0.5, 0.1115], ["Ga", 0.6667, 0.8333, 0.1115], ["Ga", 0.5, 0.0, 0.1115], ["Ga", 0.6667, 0.3333, 0.1115], ["Ga", 0.8333, 0.6667, 0.1115], ["Ga", 0.8333, 0.1667, 0.1115], ["N", 0.1667, 0.6667, 0.1252], ["N", 0.3333, 1.0, 0.1252], ["N", 0.1667, 0.1667, 0.1252], ["N", 0.3333, 0.5, 0.1252], ["N", 0.5, 0.8333, 0.1252], ["N", 0.5, 0.3333, 0.1252], ["N", 0.6667, 0.6667, 0.1252], ["N", 0.8333, 1.0, 0.1252], ["N", 0.6667, 0.1667, 0.1252], ["N", 0.8333, 0.5, 0.1252], ["N", 0.0, 0.8333, 0.1252], ["N", 1.0, 0.3333, 0.1252], ["Ga", 0.1667, 0.6667, 0.1672], ["Ga", 0.3333, 1.0, 0.1672], ["Ga", 0.1667, 0.1667, 0.1672], ["Ga", 0.3333, 0.5, 0.1672], ["Ga", 0.5, 0.8333, 0.1672], ["Ga", 0.5, 0.3333, 0.1672], ["Ga", 0.6667, 0.6667, 0.1672], ["Ga", 0.8333, 1.0, 0.1672], ["Ga", 0.6667, 0.1667, 0.1672], ["Ga", 0.8333, 0.5, 0.1672], ["Ga", 0.0, 0.8333, 0.1672], ["Ga", 1.0, 0.3333, 0.1672], ["N", 0.0, 0.5, 0.181], ["N", 0.1667, 0.8333, 0.181], ["N", 0.0, 0.0, 0.181], ["N", 0.1667, 0.3333, 0.181], ["N", 0.3333, 0.6667, 0.181], ["N", 0.3333, 0.1667, 0.181], ["N", 0.5, 0.5, 0.181], ["N", 0.6667, 0.8333, 0.181], ["N", 0.5, 0.0, 0.181], ["N", 0.6667, 0.3333, 0.181], ["N", 0.8333, 0.6667, 0.181], ["N", 0.8333, 0.1667, 0.181], ["Ga", 0.0, 0.5, 0.223], ["Ga", 0.1667, 0.8333, 0.223], ["Ga", 0.0, 0.0, 0.223], ["Ga", 0.1667, 0.3333, 0.223], ["Ga", 0.3333, 0.6667, 0.223], ["Ga", 0.3333, 0.1667, 0.223], ["Ga", 0.5, 0.5, 0.223], ["Ga", 0.6667, 0.8333, 0.223], ["Ga", 0.5, 0.0, 0.223], ["Ga", 0.6667, 0.3333, 0.223], ["Ga", 0.8333, 0.6667, 0.223], ["Ga", 0.8333, 0.1667, 0.223], ["N", 0.1667, 0.6667, 0.2367], ["N", 0.3333, 1.0, 0.2367], ["N", 0.1667, 0.1667, 0.2367], ["N", 0.3333, 0.5, 0.2367], ["N", 0.5, 0.8333, 0.2367], ["N", 0.5, 0.3333, 0.2367], ["N", 0.6667, 0.6667, 0.2367], ["N", 0.8333, 1.0, 0.2367], ["N", 0.6667, 0.1667, 0.2367], ["N", 0.8333, 0.5, 0.2367], ["N", 0.0, 0.8333, 0.2367], ["N", 1.0, 0.3333, 0.2367], ["H", 0.3333, 1.0, 0.2586], ["H", 0.1667, 0.1667, 0.2586], ["H", 0.3333, 0.5, 0.2586], ["H", 0.5, 0.8333, 0.2586], ["H", 0.6667, 0.6667, 0.2586], ["H", 0.6667, 0.1667, 0.2586], ["H", 0.8333, 0.5, 0.2586], ["H", 0.0, 0.8333, 0.2586], ["H", 1.0, 0.3333, 0.2586], ["Si", 0.8948, 0.622, 0.6698], ["O", 0.1874, 0.3599, 0.639], ["O", 0.9458, 0.7351, 0.9093], ["O", 0.6732, 0.9676, 0.6901], ["Sr", 0.8662, 0.9399, 0.6909], ["O", 0.7776, 0.4133, 0.7585], ["O", 0.1102, 0.1758, 0.7796], ["O", 0.8631, 0.1806, 0.9603], ["O", 0.8443, 0.3072, 0.9143], ["O", 0.7042, 0.3044, 0.9623], ["O", 0.7155, 0.7658, 0.7295], ["Si", 0.325, 0.829, 0.6568], ["O", 0.9829, 0.8925, 0.867], ["O", 0.4721, 0.1739, 0.8339], ["Si", 0.3387, 0.8338, 0.9499], ["O", 0.5116, 0.8496, 0.802], ["Si", 0.4331, 0.7856, 0.8318], ["O", 0.9768, 0.0916, 0.6391], ["Si", 0.4682, 0.3068, 0.6536], ["O", 0.4172, 0.2711, 0.6877], ["O", 0.3515, 0.7122, 0.6422], ["O", 0.2049, 0.4328, 0.8128], ["O", 0.7238, 0.3433, 0.8701], ["Si", 0.0587, 0.4153, 0.7985], ["O", 0.5325, 0.4226, 0.873], ["Si", 0.3565, 0.3468, 0.951], ["O", 0.6095, 0.3164, 0.6418], ["O", 0.2116, 0.8542, 0.6407], ["O", 0.4293, 0.5879, 0.7431], ["O", 0.9985, 0.0271, 0.9594], ["Si", 0.5644, 0.6166, 0.7252], ["O", 0.6806, 0.0912, 0.7757], ["Si", 0.6897, 0.4641, 0.8807], ["O", 0.2843, 0.3836, 0.8641], ["Sr", 0.3476, 0.3663, 0.7754], ["Si", 0.0622, 0.1049, 0.7494], ["O", 0.5828, 0.4267, 0.7878], ["O", 0.9299, 0.2762, 0.8129], ["O", 0.1561, 0.7794, 0.7369], ["Si", 0.4699, 0.9261, 0.8914], ["O", 0.8113, 0.9927, 0.9195], ["O", 0.7427, 0.6078, 0.6757], ["O", 0.6862, 0.0423, 0.6325], ["Si", 0.2599, 0.1552, 0.6994], ["O", 0.3519, 0.9696, 0.8743], ["O", 0.3308, 0.1947, 0.6373], ["Si", 0.2749, 0.4942, 0.8441], ["O", 0.8463, 0.1967, 0.8652], ["O", 0.0372, 0.5435, 0.814], ["O", 0.1987, 0.8419, 0.9605], ["Si", 0.1595, 0.8302, 0.7048], ["O", 0.4756, 0.9685, 0.9623], ["Si", 0.0787, 0.2321, 0.658], ["O", 0.5276, 0.6186, 0.6911], ["O", 0.8798, 0.3503, 0.6311], ["Si", 0.9398, 0.7341, 0.8742], ["O", 0.9778, 0.9233, 0.7498], ["Sr", 0.2289, 0.6, 0.7289], ["Sr", 0.1675, 0.4675, 0.9227], ["Si", 0.6134, 0.6231, 0.6627], ["O", 0.8083, 0.6684, 0.7686], ["O", 0.6018, 0.0909, 0.8956], ["O", 0.5015, 0.4719, 0.9628], ["O", 0.2013, 0.0221, 0.8347], ["Si", 0.6703, 0.8462, 0.9277], ["O", 0.986, 0.2898, 0.676], ["Si", 0.8905, 0.1481, 0.8362], ["O", 0.9853, 0.4558, 0.9591], ["O", 0.6732, 0.7616, 0.6434], ["O", 0.7205, 0.4953, 0.9146], ["O", 0.3551, 0.3728, 0.9164], ["Si", 0.374, 0.3362, 0.8838], ["O", 0.9072, 0.4853, 0.6804], ["Si", 0.6727, 0.964, 0.7932], ["O", 0.1711, 0.5382, 0.8614], ["Sr", 0.6728, 0.2795, 0.8078], ["O", 0.0562, 0.2209, 0.9186], ["O", 0.2713, 0.7556, 0.8265], ["O", 0.2289, 0.9956, 0.6976], ["O", 0.9214, 0.6467, 0.6361], ["O", 0.4204, 0.632, 0.8368], ["Si", 0.8135, 0.8139, 0.759], ["O", 0.5441, 0.8413, 0.9099], ["Si", 0.6937, 0.4951, 0.7622], ["O", 0.6045, 0.4972, 0.7336], ["Si", 0.0362, 0.9774, 0.8358], ["O", 0.3128, 0.1712, 0.8805], ["O", 0.2583, 0.7744, 0.6891], ["Si", 0.7473, 0.2237, 0.8867], ["O", 0.7014, 0.7206, 0.918], ["Sr", 0.8134, 0.2286, 0.7361], ["O", 0.2253, 0.1719, 0.7328], ["O", 0.2267, 0.3639, 0.9632], ["Si", 0.795, 0.6536, 0.9282], ["Si", 0.8722, 0.3366, 0.6655], ["O", 0.5065, 0.4773, 0.6441], ["O", 0.7226, 0.2126, 0.6773], ["Si", 0.1294, 0.6357, 0.8418], ["Si", 0.3453, 0.0837, 0.8541], ["O", 0.1419, 0.171, 0.6817], ["O", 0.9589, 0.8735, 0.8104], ["O", 0.0134, 0.1125, 0.8406], ["O", 0.4693, 0.9819, 0.6597], ["O", 0.4985, 0.8719, 0.8601], ["Sr", 0.1736, 0.9874, 0.9221], ["O", 0.0028, 0.7544, 0.6898], ["O", 0.0725, 0.4356, 0.7649], ["O", 0.7912, 0.6077, 0.8631], ["O", 0.8379, 0.6645, 0.9607], ["O", 0.9575, 0.1249, 0.729], ["Si", 0.6381, 0.045, 0.6662], ["Si", 0.8416, 0.3169, 0.9489], ["O", 0.054, 0.6981, 0.8605], ["O", 0.7514, 0.0166, 0.824], ["O", 0.3294, 0.1906, 0.959], ["O", 0.6521, 0.8354, 0.9618], ["Sr", 0.0654, 0.7762, 0.784], ["Si", 0.9408, 0.1069, 0.9384], ["O", 0.3169, 0.6817, 0.9599], ["O", 0.7407, 0.8799, 0.7779], ["O", 0.3323, 0.8488, 0.9154]]}, "structure_after_r2scan": {"lattice_angstrom": [[9.567, 5.524, 0.0], [-9.567, 5.524, 0.0], [0.0, 0.0, 46.591]], "sites_fractional": [["Ga", 0.9828, 0.4816, 0.6006], ["Ga", 0.1656, 0.833, 0.6029], ["Ga", 0.9952, 0.0138, 0.6028], ["Ga", 0.1693, 0.3361, 0.6004], ["Ga", 0.3286, 0.669, 0.6037], ["Ga", 0.3295, 0.1619, 0.5993], ["Ga", 0.4984, 0.4968, 0.6004], ["Ga", 0.6622, 0.8254, 0.6053], ["Ga", 0.5158, 0.0034, 0.6011], ["Ga", 0.6596, 0.3314, 0.6033], ["Ga", 0.8409, 0.6659, 0.6019], ["Ga", 0.8219, 0.1638, 0.6041], ["N", 0.1551, 0.6575, 0.5899], ["N", 0.3398, 0.9975, 0.5889], ["N", 0.1644, 0.1667, 0.5873], ["N", 0.3365, 0.5065, 0.589], ["N", 0.4997, 0.829, 0.589], ["N", 0.496, 0.3325, 0.5871], ["N", 0.6695, 0.6629, 0.5894], ["N", 0.8222, 0.9944, 0.5892], ["N", 0.6663, 0.1742, 0.5868], ["N", 0.8255, 0.4949, 0.5874], ["N", 0.002, 0.8436, 0.5903], ["N", 0.9981, 0.3245, 0.5871], ["Ga", 0.165, 0.665, 0.5472], ["Ga", 0.335, 0.9995, 0.5467], ["Ga", 0.1656, 0.1663, 0.5459], ["Ga", 0.3339, 0.5014, 0.5466], ["Ga", 0.5006, 0.8327, 0.5469], ["Ga", 0.5006, 0.3336, 0.5459], ["Ga", 0.6676, 0.6669, 0.5469], ["Ga", 0.8313, 0.9992, 0.5472], ["Ga", 0.6673, 0.1685, 0.5459], ["Ga", 0.8316, 0.4987, 0.5461], ["Ga", 0.0006, 0.8356, 0.5473], ["Ga", 0.9991, 0.3315, 0.5461], ["N", 0.0, 0.5, 0.5327], ["N", 0.1667, 0.8333, 0.5327], ["N", 0.0, 0.0, 0.5327], ["N", 0.1667, 0.3333, 0.5327], ["N", 0.3333, 0.6667, 0.5327], ["N", 0.3333, 0.1667, 0.5327], ["N", 0.5, 0.5, 0.5327], ["N", 0.6667, 0.8333, 0.5327], ["N", 0.5, 0.0, 0.5327], ["N", 0.6667, 0.3333, 0.5327], ["N", 0.8333, 0.6667, 0.5327], ["N", 0.8333, 0.1667, 0.5327], ["Ga", 0.0, 0.5, 0.4907], ["Ga", 0.1667, 0.8333, 0.4907], ["Ga", 0.0, 0.0, 0.4907], ["Ga", 0.1667, 0.3333, 0.4907], ["Ga", 0.3333, 0.6667, 0.4907], ["Ga", 0.3333, 0.1667, 0.4907], ["Ga", 0.5, 0.5, 0.4907], ["Ga", 0.6667, 0.8333, 0.4907], ["Ga", 0.5, 0.0, 0.4907], ["Ga", 0.6667, 0.3333, 0.4907], ["Ga", 0.8333, 0.6667, 0.4907], ["Ga", 0.8333, 0.1667, 0.4907], ["N", 0.1667, 0.6667, 0.477], ["N", 0.3333, 1.0, 0.477], ["N", 0.1667, 0.1667, 0.477], ["N", 0.3333, 0.5, 0.477], ["N", 0.5, 0.8333, 0.477], ["N", 0.5, 0.3333, 0.477], ["N", 0.6667, 0.6667, 0.477], ["N", 0.8333, 1.0, 0.477], ["N", 0.6667, 0.1667, 0.477], ["N", 0.8333, 0.5, 0.477], ["N", 0.0, 0.8333, 0.477], ["N", 1.0, 0.3333, 0.477], ["Ga", 0.1667, 0.6667, 0.435], ["Ga", 0.3333, 1.0, 0.435], ["Ga", 0.1667, 0.1667, 0.435], ["Ga", 0.3333, 0.5, 0.435], ["Ga", 0.5, 0.8333, 0.435], ["Ga", 0.5, 0.3333, 0.435], ["Ga", 0.6667, 0.6667, 0.435], ["Ga", 0.8333, 1.0, 0.435], ["Ga", 0.6667, 0.1667, 0.435], ["Ga", 0.8333, 0.5, 0.435], ["Ga", 0.0, 0.8333, 0.435], ["Ga", 1.0, 0.3333, 0.435], ["N", 0.0, 0.5, 0.4212], ["N", 0.1667, 0.8333, 0.4212], ["N", 0.0, 0.0, 0.4212], ["N", 0.1667, 0.3333, 0.4212], ["N", 0.3333, 0.6667, 0.4212], ["N", 0.3333, 0.1667, 0.4212], ["N", 0.5, 0.5, 0.4212], ["N", 0.6667, 0.8333, 0.4212], ["N", 0.5, 0.0, 0.4212], ["N", 0.6667, 0.3333, 0.4212], ["N", 0.8333, 0.6667, 0.4212], ["N", 0.8333, 0.1667, 0.4212], ["Ga", 0.0, 0.5, 0.3792], ["Ga", 0.1667, 0.8333, 0.3792], ["Ga", 0.0, 0.0, 0.3792], ["Ga", 0.1667, 0.3333, 0.3792], ["Ga", 0.3333, 0.6667, 0.3792], ["Ga", 0.3333, 0.1667, 0.3792], ["Ga", 0.5, 0.5, 0.3792], ["Ga", 0.6667, 0.8333, 0.3792], ["Ga", 0.5, 0.0, 0.3792], ["Ga", 0.6667, 0.3333, 0.3792], ["Ga", 0.8333, 0.6667, 0.3792], ["Ga", 0.8333, 0.1667, 0.3792], ["N", 0.1667, 0.6667, 0.3655], ["N", 0.3333, 1.0, 0.3655], ["N", 0.1667, 0.1667, 0.3655], ["N", 0.3333, 0.5, 0.3655], ["N", 0.5, 0.8333, 0.3655], ["N", 0.5, 0.3333, 0.3655], ["N", 0.6667, 0.6667, 0.3655], ["N", 0.8333, 1.0, 0.3655], ["N", 0.6667, 0.1667, 0.3655], ["N", 0.8333, 0.5, 0.3655], ["N", 0.0, 0.8333, 0.3655], ["N", 1.0, 0.3333, 0.3655], ["H", 0.3333, 1.0, 0.3436], ["H", 0.1667, 0.1667, 0.3436], ["H", 0.3333, 0.5, 0.3436], ["H", 0.5, 0.8333, 0.3436], ["H", 0.6667, 0.6667, 0.3436], ["H", 0.6667, 0.1667, 0.3436], ["H", 0.8333, 0.5, 0.3436], ["H", 0.0, 0.8333, 0.3436], ["H", 1.0, 0.3333, 0.3436], ["Ga", 0.0007, 0.5, 0.9994], ["Ga", 0.1686, 0.8362, 0.9999], ["Ga", 0.0008, 0.0046, 0.9989], ["Ga", 0.1743, 0.3389, 0.0014], ["Ga", 0.3347, 0.6689, 0.9994], ["Ga", 0.3357, 0.1693, 0.9991], ["Ga", 0.506, 0.5036, 0.0015], ["Ga", 0.664, 0.8333, 0.9997], ["Ga", 0.5013, 0.9999, 0.0007], ["Ga", 0.6699, 0.3321, 0.0002], ["Ga", 0.8341, 0.6684, 1.0], ["Ga", 0.836, 0.1651, 0.0023], ["N", 0.1649, 0.6663, 0.0133], ["N", 0.3345, 0.0044, 0.0138], ["N", 0.1687, 0.1683, 0.0137], ["N", 0.3392, 0.507, 0.0147], ["N", 0.499, 0.8326, 0.0146], ["N", 0.504, 0.3325, 0.0138], ["N", 0.6701, 0.6704, 0.014], ["N", 0.8336, 0.9986, 0.0138], ["N", 0.669, 0.1645, 0.0144], ["N", 0.8356, 0.5018, 0.0135], ["N", 0.0023, 0.8379, 0.0125], ["N", 0.004, 0.3347, 0.0138], ["Ga", 0.1665, 0.6665, 0.0553], ["Ga", 0.3335, 0.0011, 0.0555], ["Ga", 0.167, 0.1665, 0.0555], ["Ga", 0.3345, 0.5019, 0.056], ["Ga", 0.4997, 0.8328, 0.0558], ["Ga", 0.5003, 0.3325, 0.0556], ["Ga", 0.6672, 0.6675, 0.0557], ["Ga", 0.8333, 0.9992, 0.0557], ["Ga", 0.6663, 0.166, 0.056], ["Ga", 0.8338, 0.5004, 0.0554], ["Ga", 0.0006, 0.8343, 0.055], ["Ga", 0.001, 0.3341, 0.0558], ["N", 0.0, 0.5, 0.0695], ["N", 0.1667, 0.8333, 0.0695], ["N", 0.0, 0.0, 0.0695], ["N", 0.1667, 0.3333, 0.0695], ["N", 0.3333, 0.6667, 0.0695], ["N", 0.3333, 0.1667, 0.0695], ["N", 0.5, 0.5, 0.0695], ["N", 0.6667, 0.8333, 0.0695], ["N", 0.5, 0.0, 0.0695], ["N", 0.6667, 0.3333, 0.0695], ["N", 0.8333, 0.6667, 0.0695], ["N", 0.8333, 0.1667, 0.0695], ["Ga", 0.0, 0.5, 0.1115], ["Ga", 0.1667, 0.8333, 0.1115], ["Ga", 0.0, 0.0, 0.1115], ["Ga", 0.1667, 0.3333, 0.1115], ["Ga", 0.3333, 0.6667, 0.1115], ["Ga", 0.3333, 0.1667, 0.1115], ["Ga", 0.5, 0.5, 0.1115], ["Ga", 0.6667, 0.8333, 0.1115], ["Ga", 0.5, 0.0, 0.1115], ["Ga", 0.6667, 0.3333, 0.1115], ["Ga", 0.8333, 0.6667, 0.1115], ["Ga", 0.8333, 0.1667, 0.1115], ["N", 0.1667, 0.6667, 0.1252], ["N", 0.3333, 1.0, 0.1252], ["N", 0.1667, 0.1667, 0.1252], ["N", 0.3333, 0.5, 0.1252], ["N", 0.5, 0.8333, 0.1252], ["N", 0.5, 0.3333, 0.1252], ["N", 0.6667, 0.6667, 0.1252], ["N", 0.8333, 1.0, 0.1252], ["N", 0.6667, 0.1667, 0.1252], ["N", 0.8333, 0.5, 0.1252], ["N", 0.0, 0.8333, 0.1252], ["N", 1.0, 0.3333, 0.1252], ["Ga", 0.1667, 0.6667, 0.1672], ["Ga", 0.3333, 1.0, 0.1672], ["Ga", 0.1667, 0.1667, 0.1672], ["Ga", 0.3333, 0.5, 0.1672], ["Ga", 0.5, 0.8333, 0.1672], ["Ga", 0.5, 0.3333, 0.1672], ["Ga", 0.6667, 0.6667, 0.1672], ["Ga", 0.8333, 1.0, 0.1672], ["Ga", 0.6667, 0.1667, 0.1672], ["Ga", 0.8333, 0.5, 0.1672], ["Ga", 0.0, 0.8333, 0.1672], ["Ga", 1.0, 0.3333, 0.1672], ["N", 0.0, 0.5, 0.181], ["N", 0.1667, 0.8333, 0.181], ["N", 0.0, 0.0, 0.181], ["N", 0.1667, 0.3333, 0.181], ["N", 0.3333, 0.6667, 0.181], ["N", 0.3333, 0.1667, 0.181], ["N", 0.5, 0.5, 0.181], ["N", 0.6667, 0.8333, 0.181], ["N", 0.5, 0.0, 0.181], ["N", 0.6667, 0.3333, 0.181], ["N", 0.8333, 0.6667, 0.181], ["N", 0.8333, 0.1667, 0.181], ["Ga", 0.0, 0.5, 0.223], ["Ga", 0.1667, 0.8333, 0.223], ["Ga", 0.0, 0.0, 0.223], ["Ga", 0.1667, 0.3333, 0.223], ["Ga", 0.3333, 0.6667, 0.223], ["Ga", 0.3333, 0.1667, 0.223], ["Ga", 0.5, 0.5, 0.223], ["Ga", 0.6667, 0.8333, 0.223], ["Ga", 0.5, 0.0, 0.223], ["Ga", 0.6667, 0.3333, 0.223], ["Ga", 0.8333, 0.6667, 0.223], ["Ga", 0.8333, 0.1667, 0.223], ["N", 0.1667, 0.6667, 0.2367], ["N", 0.3333, 1.0, 0.2367], ["N", 0.1667, 0.1667, 0.2367], ["N", 0.3333, 0.5, 0.2367], ["N", 0.5, 0.8333, 0.2367], ["N", 0.5, 0.3333, 0.2367], ["N", 0.6667, 0.6667, 0.2367], ["N", 0.8333, 1.0, 0.2367], ["N", 0.6667, 0.1667, 0.2367], ["N", 0.8333, 0.5, 0.2367], ["N", 0.0, 0.8333, 0.2367], ["N", 1.0, 0.3333, 0.2367], ["H", 0.3333, 1.0, 0.2586], ["H", 0.1667, 0.1667, 0.2586], ["H", 0.3333, 0.5, 0.2586], ["H", 0.5, 0.8333, 0.2586], ["H", 0.6667, 0.6667, 0.2586], ["H", 0.6667, 0.1667, 0.2586], ["H", 0.8333, 0.5, 0.2586], ["H", 0.0, 0.8333, 0.2586], ["H", 1.0, 0.3333, 0.2586], ["Si", 0.877, 0.6142, 0.6706], ["O", 0.1779, 0.358, 0.6394], ["O", 0.9473, 0.7471, 0.9104], ["O", 0.6627, 0.9523, 0.6883], ["Sr", 0.86, 0.9378, 0.6907], ["O", 0.8017, 0.4547, 0.7621], ["O", 0.0912, 0.1721, 0.7794], ["O", 0.8616, 0.1842, 0.9605], ["O", 0.8415, 0.31, 0.9146], ["O", 0.7013, 0.3073, 0.9625], ["O", 0.6959, 0.7642, 0.7293], ["Si", 0.312, 0.8258, 0.6577], ["O", 0.9982, 0.9026, 0.8674], ["O", 0.4821, 0.1837, 0.8357], ["Si", 0.3375, 0.8407, 0.9498], ["O", 0.5046, 0.8618, 0.8009], ["Si", 0.4307, 0.7933, 0.8309], ["O", 0.9671, 0.0895, 0.6393], ["Si", 0.4578, 0.2995, 0.6541], ["O", 0.4051, 0.2624, 0.6881], ["O", 0.344, 0.7146, 0.6421], ["O", 0.2018, 0.4353, 0.8134], ["O", 0.7282, 0.3535, 0.8704], ["Si", 0.0563, 0.4203, 0.8001], ["O", 0.5407, 0.438, 0.8736], ["Si", 0.3559, 0.3554, 0.9508], ["O", 0.5998, 0.3104, 0.6422], ["O", 0.2018, 0.8537, 0.6409], ["O", 0.4208, 0.5729, 0.745], ["O", 0.997, 0.0319, 0.9595], ["Si", 0.5531, 0.6079, 0.7254], ["O", 0.6761, 0.109, 0.7755], ["Si", 0.697, 0.4758, 0.8811], ["O", 0.2943, 0.3903, 0.8625], ["Sr", 0.3326, 0.3473, 0.7772], ["Si", 0.0474, 0.1013, 0.7492], ["O", 0.5711, 0.4145, 0.7871], ["O", 0.9272, 0.2781, 0.8129], ["O", 0.1439, 0.7752, 0.7375], ["Si", 0.4673, 0.9316, 0.8909], ["O", 0.8099, 0.9983, 0.9196], ["O", 0.7261, 0.602, 0.6766], ["O", 0.6618, 0.0364, 0.6324], ["Si", 0.2464, 0.1488, 0.6997], ["O", 0.3472, 0.9718, 0.8735], ["O", 0.3215, 0.1881, 0.6375], ["Si", 0.2811, 0.5022, 0.8438], ["O", 0.8453, 0.2018, 0.8653], ["O", 0.0312, 0.5421, 0.8172], ["O", 0.1984, 0.8499, 0.9605], ["Si", 0.1423, 0.8218, 0.7053], ["O", 0.4748, 0.9744, 0.9623], ["Si", 0.068, 0.2302, 0.6582], ["O", 0.5083, 0.6058, 0.6918], ["O", 0.8666, 0.3419, 0.6311], ["Si", 0.9477, 0.7437, 0.8754], ["O", 0.9584, 0.9202, 0.7487], ["Sr", 0.2378, 0.613, 0.7311], ["Sr", 0.1643, 0.4747, 0.9232], ["Si", 0.5967, 0.6157, 0.6632], ["O", 0.7753, 0.6742, 0.7716], ["O", 0.5985, 0.0978, 0.8948], ["O", 0.5011, 0.4797, 0.9628], ["O", 0.2125, 0.0547, 0.8353], ["Si", 0.668, 0.8518, 0.9275], ["O", 0.974, 0.2863, 0.6759], ["Si", 0.8841, 0.1488, 0.8361], ["O", 0.9821, 0.4588, 0.9594], ["O", 0.655, 0.7521, 0.6434], ["O", 0.7267, 0.5049, 0.915], ["O", 0.3557, 0.3853, 0.9162], ["Si", 0.3821, 0.3482, 0.8842], ["O", 0.8866, 0.4752, 0.6805], ["Si", 0.6652, 0.9793, 0.7925], ["O", 0.1806, 0.546, 0.8623], ["Sr", 0.6794, 0.2918, 0.81], ["O", 0.0555, 0.2261, 0.9188], ["O", 0.2673, 0.7579, 0.8265], ["O", 0.2084, 0.9867, 0.6975], ["O", 0.907, 0.6441, 0.6372], ["O", 0.4228, 0.6407, 0.8349], ["Si", 0.7942, 0.8191, 0.7584], ["O", 0.5434, 0.8482, 0.9093], ["Si", 0.686, 0.5019, 0.7633], ["O", 0.6064, 0.4974, 0.733], ["Si", 0.0435, 0.9828, 0.8355], ["O", 0.3273, 0.1841, 0.8825], ["O", 0.237, 0.7627, 0.6892], ["Si", 0.746, 0.2294, 0.8867], ["O", 0.6996, 0.7263, 0.918], ["Sr", 0.8294, 0.2562, 0.7387], ["O", 0.2111, 0.1649, 0.7332], ["O", 0.2258, 0.3712, 0.9632], ["Si", 0.7956, 0.6628, 0.9287], ["Si", 0.8562, 0.3278, 0.6656], ["O", 0.4943, 0.4692, 0.6445], ["O", 0.71, 0.2023, 0.6782], ["Si", 0.1318, 0.641, 0.8436], ["Si", 0.3506, 0.0956, 0.8548], ["O", 0.1323, 0.1715, 0.6822], ["O", 0.9752, 0.8697, 0.8112], ["O", 0.0008, 0.1053, 0.8397], ["O", 0.4532, 0.9762, 0.6642], ["O", 0.4953, 0.8763, 0.8595], ["Sr", 0.1756, 0.9988, 0.9223], ["O", 0.9838, 0.7446, 0.6912], ["O", 0.0676, 0.448, 0.7666], ["O", 0.7993, 0.6191, 0.8635], ["O", 0.836, 0.6725, 0.9613], ["O", 0.9473, 0.1282, 0.7286], ["Si", 0.6221, 0.0352, 0.6669], ["Si", 0.8387, 0.3196, 0.9491], ["O", 0.0604, 0.6995, 0.8643], ["O", 0.7397, 0.0255, 0.8238], ["O", 0.3293, 0.1992, 0.9587], ["O", 0.6481, 0.8398, 0.9616], ["Sr", 0.0153, 0.7235, 0.7814], ["Si", 0.9395, 0.1117, 0.9385], ["O", 0.3148, 0.688, 0.9598], ["O", 0.7356, 0.8989, 0.7769], ["O", 0.3322, 0.8565, 0.9153]]}, "definitions": "The barrier for holes is the channel's valence edge less the insulator's, and that for electrons is the insulator's conduction edge less the channel's. By our own rule, the glass's valence edge passes over one filled level for every 20 anions, which in oxides usually puts it 0.2 to 0.7 eV under the highest, and with nitrogen can put it further. Its conduction edge passes over up to as many empty levels that are spread over fewer than ten atoms.", "run_times": ["r²SCAN and HSE06 on the channel's crystal (4 atoms): 11 s on 16 vCPUs (Intel Xeon).", "melt, quench and vibrations of the glass with PET-MAD, 6 runs (112 atoms): 2,653 to 2,902 s each on 4 vCPUs (AMD EPYC).", "r²SCAN relaxation of the glass in the DFT code, 6 runs (112 atoms): 242 to 534 s each on 16 vCPUs (AMD EPYC, Intel Xeon).", "levels of the glass in the DFT code, once with HSE06 and twice with dielectric-dependent PBE0, 6 runs (112 atoms): 227 to 497 s each on 16 vCPUs (AMD EPYC, Intel Xeon).", "melt and quench of the insulator on the channel with PET-MAD, 10 runs (289 atoms): 871 to 1,677 s each on 16 vCPUs (AMD EPYC, Intel Xeon).", "r²SCAN relaxation of the stack in the DFT code, 10 runs (379 atoms): 331 to 816 s each on 16 vCPUs (AMD EPYC, Intel Xeon)."]}